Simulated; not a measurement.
{"formula": "Cs3Cr2H9", "space_group": "P6_3/mmc", "property": "relaxed structure and formation energy", "method": {"name": "r²SCAN", "program": "dft", "known_error": "On compounds other than oxides and halides in our tests, it missed measured formation enthalpies by 0.06 eV per atom and volumes by 1.6% on average. Its competing phases and elements may have used any of our builds. Put on one zero, their energies agreed within 0.13 meV per atom in nine of ten, but about one magnetic run in fifty ended in another state."}, "notes": ["A learned potential took the relaxation's first steps, and DFT finished it. No distortion of lower symmetry was looked for, except any that an order of spins or orbitals brings, so the crystal may be unstable against one.", "The hull is built from a list of measured and predicted phases of these elements, in the same method. Most of those were relaxed by a learned potential and then loosely by DFT, which in a few left the potential's cell as it was.", "In our tests the cohesive energies of 22 transition metals missed by 0.4 eV per atom on average, and a compound carries its elements' errors in proportion.", "The formation energy leaves out zero-point energy, which matters with so much hydrogen.", "A label such as Cs1 counts that element's sites, in the structure's order.", "The formation energy is relative to bcc Cs, antiferromagnetic bcc Cr and H₂ molecules.", "Our list of phases has no other structure of this formula, so none was compared.", "r²SCAN can choose the wrong magnetic order, or give one to a crystal that really has none."], "caution": "Some of these results are doubtful; see the notes after them.", "structure": {"cell": {"a": 6.375, "c": 15.2}, "sites": [["Cs", "2b", 0, 0, 0.25], ["Cs", "4f", "1/3", "2/3", 0.0795], ["Cr", "4f", "1/3", "2/3", 0.669], ["H", "6h", 0.5457, 0.0914, 0.25], ["H", "12k", 0.207, 0.414, 0.6062]], "relaxed_in": "r²SCAN", "before_relaxation": {"source": "a calculated one from the Alexandria database", "space_group": "P6_3/mmc", "cell": {"a": 6.308, "c": 15.396}, "sites": [["Cs", "2b", 0, 0, 0.25], ["Cs", "4f", "1/3", "2/3", 0.0786], ["Cr", "4f", "1/3", "2/3", 0.6659], ["H", "6h", 0.5468, 0.0936, 0.25], ["H", "12k", 0.2064, 0.4128, 0.603]]}}, "values": {"formation_energy_eV_per_atom": -0.254, "energy_above_hull_meV_per_atom": 0, "cohesive_energy_eV_per_atom": 2.4, "band_gap_eV": 3.31, "gap_is_direct": true, "least_direct_gap_eV": 3.31, "density_g_per_cm3": 3.18, "volume_Å3_per_atom": 19.11, "magnetic_order": "antiferromagnetic", "kind_of_order_is_decided_in_this_method": true, "net_moment_μB_per_formula_unit": 0.0, "dimensions_of_bonding": 3, "is_polar": false, "nearest_neighbours_Å": {"Cr–H": 1.69, "Cs–H": 3.15}, "neighbours": {"Cs1": "12 H (6 at 3.16 and 6 at 3.23 Å)", "Cs2": "12 H (3 at 3.15, 6 at 3.24 and 3 at 3.50 Å) [distorted CsH₁₂ cuboctahedron]", "Cr": "6 H (3 at 1.69 and 3 at 1.82 Å) [CrH₆ octahedron, angles 79 to 95°]", "H1": "2 Cr at 1.82 Å (85° apart) and 4 Cs (2 at 3.23 and 2 at 3.50 Å)", "H2": "1 Cr at 1.69 Å and 4 Cs (1 at 3.15, 1 at 3.16 and 2 at 3.24 Å)"}, "shortest_distances_of_other_pairs_Å": {"Cr–Cr": 2.46, "Cs–Cr": 3.78}, "lowest_mixture_of_other_formulas": [{"formula": "Cs3CrH6", "space_group": "Fm-3m", "share_of_atoms": 0.714, "formation_energy_eV_per_atom": -0.284, "structure_is_from": "Alexandria"}, {"formula": "CrH2", "space_group": "I4/mmm", "share_of_atoms": 0.214, "formation_energy_eV_per_atom": -0.004, "structure_is_from": "the Materials Project"}, {"formula": "H2", "share_of_atoms": 0.071}], "energy_above_that_mixture_meV_per_atom": -51}, "notes_on_the_results": {"notes": ["Through its 6 H, Cr shares a face with 1 Cr. That count leaves out Cs.", "The band gap is direct, at M. The valence bands are as high at Γ, to within 0.01 eV.", "Without a U, the gap in r²SCAN of a compound with moments on an open d shell can be several times too narrow."]}, "run_times": {"relaxation_and_ground_state": ["The learned potential PET-OMat, first guess at the structure, which DFT may not use (28 atoms): 9 s on 4 vCPUs (AMD EPYC).", "r²SCAN single point, 8 runs (28 atoms): from 8 s (18 k-points, light settings) to 34 s (32 k-points, spin-polarised) on 4 vCPUs, summing to 2.3 min.", "r²SCAN single point, 7 runs (spin-polarised): from 8 s to 20 s (both of those: 56 atoms, 16 k-points, light settings) on 16 vCPUs, summing to 1.8 min.", "r²SCAN relaxation, 5 runs (28 atoms, 32 k-points): from 7 s (spin-polarised, 4 steps) to 12 s (8 steps) on 16 vCPUs, summing to 42 s.", "r²SCAN single point with band energies, 2 runs (28 atoms, 108 k-points, spin-polarised): 16 s (bands at 29 k-points) and 45 s (bands at 40 k-points) on 16 vCPUs (AMD EPYC).", "Together these used 65 vCPU-minutes."]}}